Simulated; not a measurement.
{"formula": "Sr2YAg5S6", "space_group": "C2/m", "property": "point defect", "of": {"defect": "Y vacancy"}, "method": {"name": "r²SCAN supercell at one k-point, searched from several starting structures in PBEsol, corrected for its size, and set against HSE06's band edges", "program": "VASP 6.6.1, with our DFT code for the band edges and the permittivity, and pydefect 0.10.1 for the correction"}, "notes": ["Charges from +1 to −3 were calculated, in a supercell of 70 atoms whose images lie 11.2 Å apart. There, at one mean-value k-point, away from Γ, VASP relaxed 31 defect structures with PBEsol, and then, with r²SCAN, the best at each charge that the defect held. A relaxation stops, often at its first step in the second functional, once it is predicted to gain under 4 meV more in the first or 8 meV in the second, and that gain is counted. One that runs out of steps may have up to 50 meV left. The size correction (after Kumagai and Oba) uses a static permittivity of 13.9 to 15.1 by axis.", "Only the nearest neighbours are listed, so longer bonds may be left out.", "The remaining notes are on the crystal's structure and ground state.", "r²SCAN puts Cu's and Ag's filled d levels too high, so such a compound's gap is typically 0.6 to 1.1 eV too narrow, and can close."], "caution": "Some of these results are doubtful; see the notes after them.", "structure": {"cell": {"a": 13.724, "b": 4.048, "c": 11.226, "beta": 96.6}, "sites": [["Ag", "2a", 0, 0, 0], ["Ag", "4i", 0.0122, 0, 0.2509], ["Ag", "4i", 0.3479, 0, 0.0415], ["Sr", "4i", 0.2568, 0, 0.6953], ["Y", "2d", 0, 0.5, 0.5], ["S", "4i", 0.1289, 0, 0.4504], ["S", "4i", 0.1579, 0, 0.1135], ["S", "4i", 0.3998, 0, 0.271]], "relaxed_in": "r²SCAN", "starting_structure": "a calculated one, made by putting other elements into a structure from the Materials Project or the Crystallography Open Database and relaxing it with the learned potential PET-OMat"}, "values": {"host_band_gap_eV": 2.29, "stable_charges": [1, -1, -3], "further_charges_may_be_stable": true, "transition_levels": [{"charges": "+1/-1", "above_valence_band_eV": 0.46, "below_conduction_band_eV": 1.83}, {"charges": "-1/-3", "above_valence_band_eV": 0.56, "below_conduction_band_eV": 1.73}], "formation_energy_with_fermi_level_at_valence_band_top_eV": {"+1": 2.01, "0": 2.87, "-1": 2.94, "-3": 4.06}, "formation_energy_with_fermi_level_in_mid_gap_eV": 0.62, "growth_for_these_energies": {"favours_the_defect": "most", "chemical_potentials_from_elements_at_0_K_eV": {"Y": -6.16}, "in_equilibrium_with": ["solid Ag₂S from the Materials Project", "solid SrS from the Materials Project", "solid AgS₂ (structure by analogy)"]}, "opposite_growth": {"chemical_potentials_from_elements_at_0_K_eV": {"Y": -5.55}, "in_equilibrium_with": ["elemental Ag", "solid SrS from the Materials Project", "solid SrY₂S₄ from the Materials Project"], "adds_to_formation_energy_eV": 0.6}, "capture_of_a_carrier": {"charge_before": 1, "captures": "electron", "zero_phonon_line_eV": 1.43, "relaxation_energy_eV": 1.61, "mean_phonon_energy_meV": 20, "huang_rhys_factor": 81.1, "classical_barrier_to_nonradiative_capture_eV": 0.0, "emission_peak_if_radiative_eV": null, "emission_width_at_300_K_eV": null}}, "ground_state": {"method": "r²SCAN", "program": "our DFT code", "energy_above_hull_meV_per_atom": 0, "magnetic_order": "none"}, "notes_on_the_results": {"notes": ["Aligned by the mean electrostatic potential, HSE06's valence-band top lies 0.48 eV below r²SCAN's, and its conduction-band bottom 0.14 eV above r²SCAN's, whose gap is 1.67 eV with the supercell's settings. Unless it is said below, a deep level stays put while those edges move, so its depth changes by that edge's shift.", "The level (+1/−1) takes more than one electron at once (negative U), and there the charge 0 lies 0.40 eV higher. The level (−1/−3) is where those two charges cross, but the charge −2 may be stable between them, since no state was found that holds its hole, but with a calculated band mass of 0.91 free-electron masses that would be bound too tightly for a hydrogen-like model. The charge of −1 may not be stable at all, since the state at a charge of −2 may lie lower.", "At a charge of −3, its 6 nearest S (at first 2.78 Å away) move about 0.25 Å outwards. At a charge of −1, one S atom nearby moves 1.2 Å towards the site, and then has 1 S at 2.12 Å and 1 Ag at 2.49 Å. At a charge of +1, one S atom nearby moves 1.9 Å towards the site, and then has 2 S at 2.10 Å.", "At a charge of +1 the defect can capture an electron from the conduction-band bottom, which frees 1.43 eV. The atoms then move, by 12.8 amu^½ Å in mass-weighted distance, and give 1.61 eV to phonons, which is more than that, so it gives off no light. Of that relaxation, 0.14 eV is the correction for the cell's size, mostly for the ions' polarisation beyond it. The motion and its forces are only those within the cell. By the forces that set off that motion, the phonons' mean energy is 20 meV, and so the Huang–Rhys factor is 81. The two states' parabolas cross 0.00 eV up, which is the classical barrier to capture without light. Any error in HSE06's gap passes into these energies. This capture is at the level (+1/0), 0.86 eV above the valence-band top and 1.43 eV below the conduction-band bottom. That isn't among the levels above, since the state at a charge of 0 misses being stable by 0.40 eV where it comes nearest. In that state, with one unpaired electron and 52% of the atoms' spin on five S and three Ag, one S atom nearby moves 1.2 Å towards the site, and then has 1 S at 2.11 Å and 1 Ag at 2.50 Å. Stiff modes rule the phonons' mean energy, so the Huang–Rhys factor is a lower bound. In our tests in GaN, this method's emission peaks were 0.15 to 0.9 eV too low.", "At a charge of −1 at least one starting structure didn't settle, or rearranged the whole cell, and is left out. At a charge of −1 or above, the vacancy's holes can bond the anions around it in many ways. So further starting structures brought those anions together, or moved one towards the empty site. The most promising new structures, if any, were also relaxed in r²SCAN, and count where it finds them clearly lower. A still lower one isn't ruled out.", "These further numbers aren't settled. With a calculated band mass of 0.91 free-electron masses, a hydrogen-like model would bind the hole at a charge of −2 by roughly 0.53 eV, though it doesn't hold for so tight an orbit.", "With the Fermi level less than 0.94 eV below the conduction-band bottom its energy is below zero, so it would form until it had pushed the Fermi level back."], "on_the_method": {"known_error": "This sort of defect wasn't checked systematically, but donors' levels deeper than 0.1 eV were 0.4 eV from measured ones on average, and anion vacancies' 0.6 eV; formation energies were 0.5 eV off for Schottky and Frenkel pairs, nearly all in halides, and a like calculation of neutral oxygen vacancies was 0.8 eV off."}}, "run_times": {"this_property": ["Our DFT code, r²SCAN single point (14 atoms, 36 k-points): 16 s on 4 vCPUs (Intel Xeon Platinum 8488C).", "Our DFT code, HSE06 single point with band energies (14 atoms, 36 k-points, bands at 2 k-points): 69 s on 16 vCPUs (AMD EPYC).", "Our DFT code, r²SCAN single point with band energies (14 atoms, 96 k-points, bands at 4 k-points): 42 s on 4 vCPUs (Intel Xeon).", "Our DFT code, r²SCAN DFPT Γ-point phonons, permittivity and Born charges with their ground state (14 atoms, 60 k-points, further k-points of its own for the field's response): 82 s on 16 vCPUs (AMD EPYC).", "pydefect, finite-size charge corrections, 33 runs: 2 to 4 s each on 4 vCPUs, summing to 81 s.", "Its runs, timed or not, include those on the perfect crystal, and any on an element, but not those behind its hull of competing phases."]}}